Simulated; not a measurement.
{"title": "Selective deposition: Ru(tmm)(CO)₃ [tricarbonyl(trimethylenemethane)ruthenium] on a layer of the inhibitor IMe [1,3-dimethylimidazol-2-ylidene] on amorphous SiO₂ with 4.1 OH per nm²", "layer": {"each_molecule_binds_by": "IMe + H* → C₅H₉N₂*", "molecules_in_the_full_cell": 1, "molecules_per_nm2": 0.7, "note": "The layer is taken as given here, whether or not it would form and last at a process's temperature."}, "notation": "A star marks what is bound to the surface, and an inhibitor's group is written as its formula in square brackets.", "series": [{"series": "Selective deposition: Ru(tmm)(CO)₃ [tricarbonyl(trimethylenemethane)ruthenium] on a layer of IMe [1,3-dimethylimidazol-2-ylidene] on each surface", "what_changes": "the surface"}, {"series": "Selective deposition: each precursor on a layer of IMe [1,3-dimethylimidazol-2-ylidene] on amorphous SiO₂ with 4.1 OH per nm²", "what_changes": "the precursor"}, {"series": "Selective deposition: Ru(tmm)(CO)₃ [tricarbonyl(trimethylenemethane)ruthenium] on a layer of each inhibitor on amorphous SiO₂ with 4.1 OH per nm²", "what_changes": "the inhibitor"}], "method": {"slab": "The slab was cut from a glass that the learned potential PET-MAD-S 1.6 quenched from the melt, and that r²SCAN+rVV10 relaxed to zero stress. Its lower part is held, and the cut bonds there are capped with H or OH. That potential chose which silanols to condense, and annealed the top, and r²SCAN+rVV10 then chose among several forms. Learned potentials proposed the layer's packing. For this record DFT relaxed all but the 34 held atoms of the slab's 116 (Si₂₉C₅H₂₀N₂O₆₀), in a periodic cell of 12.05 by 12.04 Å at 91° (1.45 nm²) that is 27.5 Å high.", "dft": "Plane-wave PAW DFT, with a cutoff of 540 eV (around which the plane waves fade out), the Γ point alone, Gaussian smearing of 0.01 eV and a dipole correction. Each gas is one molecule in a box, at the same cutoff. Structures were converged on r²SCAN+rVV10's own forces, to 0.05 eV/Å, or at worst 0.1, unless a doubt says otherwise, by our optimiser, in which a learned potential only chooses the next point. Each energy is then a single point with a search for lower electronic states, magnetic ones included. The values in HSE06-D3(BJ), optB88-vdW, rev-vdW-DF2 and ωB97M-V are such single points on r²SCAN+rVV10's structures, and not those methods' own minima or saddles.", "search": "The structures were proposed by the potential PET-MAD (PET-MAD-S 1.6, learned from r²SCAN without spin), with D3(BJ) added. For binding, the whole precursor was dropped on the layer from up to 32 starts, and the lowest were briefly annealed with the layer. A reaction's own start counts as bound too, unless the potential's way in to it has a hump that would hinder it. A lower start behind such a hump is noted, or listed as a reaction if it binds by over 1.8 eV. Each search's energies count from the lowest, in DFT, of a few forms of the layer alone, among them any lower one that it had itself made. These reactions were searched, unless a note says otherwise: the sort that is fastest on the clean face and up to two others, at the roomiest places that the layer leaves, and the likeliest of a few sorts of attack on the inhibitor. For each, the precursor was lowered into the layer from up to 32 starts, held with its bonds half made, and annealed. The lowest structures were climbed to saddles, or scanned along those bonds. Where the top was low, the precursor was also drawn back out by stages, to look for a higher point on its way in. DFT then converged the best path's top and its products, but didn't follow the path between them. A saddle has a negative curvature in DFT along the reacting bonds, and may have soft unstable motions besides. Where none was reached, the top is a structure that springs held, without the springs' energy, which can lie above or below the true saddle. Where the way in has a top too, the values are for the one whose free energy at 500 K is estimated to be higher, and each rate takes whichever is higher by its own method and temperature. A second learned potential also annealed some of the best structures, and its structure is used where DFT found that clearly lower. A lower pose or path, or another reaction altogether, may exist.", "states": "All of these are r²SCAN+rVV10's, unless a key names another method. An atom's number is its place in the cell, and a bonded neighbour is any atom within about 1.3 times the sum of the covalent radii, which at a saddle can be a mere contact. Energies count from the surface before the step, with any arriving gas far away. A slab's gap and edges are those of the whole thin slab at its k-points, surface states and underside included, so they aren't the material's own. The dipole is the whole cell's, and is positive where its positive end is on top. The room above a site is the mean distance to the inhibitors' nearest heavy atom from points 1.5, 3 and 4.5 Å above it, each counted up to 6 Å. Positions are those of the precursor and the atoms that hold it, with the vacuum along +z.", "rates": "Rates are by transition-state theory, from each named method's energies on r²SCAN+rVV10's structures, with a value for each temperature. The spread is the range of the methods' logarithms. rev-vdW-DF2 and optB88-vdW are close kin, so their agreement shows little. Gases are ideal, with their translation, rigid rotation, symmetry number and spin. Calculated vibrations are r²SCAN+rVV10's harmonic ones, of the whole molecule and of the surface's light atoms that it engages. A small imaginary one counts as real, and any under 50 cm⁻¹ is raised to that. Estimated vibrations come from a rule of ours, which turns a gas's rigid motions into soft vibrations and is fitted to calculated ones, so their prefactors are only typical ones. On 919 calculated states, most of them outside that fit, it misses the free energy's thermal part by 12% on average (about 13-fold in a rate at 280 °C), and by far more with bulky ligands, so it's shifted to match a like calculated state where there is one. For a bulky precursor that is bonded or reacting on an insulator's layer, that shift instead comes from fits of ours to how tightly its structure is held, made on about 4,000 calculated states. With each face left out in turn, they miss those states' thermal part by 5% on average (about threefold in a rate at 250 °C). They're less sure in the most crowded states, and at a top that is no saddle. Every site is taken to cover 0.2 nm², to match the calculated one, to ignore its neighbours and to trap each molecule that strikes it while it's empty. Desorption follows from that by detailed balance. “At once” marks a constant over kT/h, about 10¹³ s⁻¹, where this theory fails and no spread is given. A reaction's rate is how fast an unreacted site is converted for good, if that were its only reaction. A product can fall back until its by-product leaves, or until a further step uses it up, which is assumed to take a second. Only the time that a site spends unreacted is counted, so a rate can exceed that step's. The rate includes the wait for a molecule, so it can't exceed the collisions, and methods that all reach that limit may still differ on the barrier. Tunnelling, other conformers and a weakly bound molecule's free gliding are left out, so the spread isn't the whole error. These are single steps on an ideal face, and not rates of growth."}, "known_errors": ["This method's transition states missed our check against measurements: r²SCAN+rVV10 put 18 of 19, mostly of small molecules on silicon and metals, lower against the gas than experiments do, and was off by 0.38 eV on average (76% of their mean size, or 3.7 decades in a rate at 250 °C), and rev-vdW-DF2 by 0.30 eV (59%). A second check judged r²SCAN+rVV10's mean errors by pass marks that we fixed beforehand. Its measurements are mostly of small molecules, and its desorptions mostly of weakly bound ones, near 200 K. The 55 free-energy barriers to desorption from metals were 22% off, mostly too high, which passes, but is no better than guessing one value for all (rev-vdW-DF2 was 30% off, mostly too low, and misses). Without Au and Ag r²SCAN+rVV10's error is 32%, which would miss. The 31 on bare oxides and graphite were 18% off, which passes (rev-vdW-DF2 was 29% off, and misses). The 20 prefactors of desorption were 1.5 decades off, mostly too high, which only just passes, but is no better than guessing one value for all. The 16 free-energy barriers to a first reaction on metals were 26% off, mostly too low, which misses (rev-vdW-DF2 was 26% off, mostly too low, and misses). The 14 free-energy barriers to a layer's decomposition on metals were 51% off, mostly too high, which misses, and is no better than guessing one value for all (rev-vdW-DF2 was 50% off, and misses). The worst was four times too high, in a perfect layer that left its fragments no free site, and 3 more layers gave no value. The 10 chances that a precursor reacts at a collision were 4.2 decades off, too high in 8, which misses, and is no better than guessing one value for all (rev-vdW-DF2 was 4.0 decades off, too high in 8, and misses). About half of those references are our estimates from the dose that saturates a face, whereas the calculation is for its best site. The 12 chances that H₂ or CH₄ reacts at a collision with a metal were 1.6 decades off, too high in 12, which passes (rev-vdW-DF2 was 1.0 decades off, too high in 10, and passes). The 43 full layers' densities were 27% off, which misses. On metals the outcome was right for 42 of 43 molecules that react on heating, and 18 of 27 that leave whole, which misses. Another 5 of its slowest cases hadn't ended. No rate was checked for a precursor of Mo, Ru or Hf, on a native oxide, or for any precursor on a layer.", "The layer is one packing in a small periodic cell, on an ideal slab, and a missing molecule repeats in every cell. A real layer has a range of gaps, and boundaries and dirt, and can spread aside to make room. A co-reactant can also change it, as by hydrolysing a silane's remaining ligands. So these numbers don't say whether a real film grows. No barrier in a layer has been checked against a measurement.", "Forty cases on layers were searched again, from another seed and with twice the effort. In r²SCAN+rVV10, 76 bound states moved by 0.06 eV on average (5% of the binding), and three were lower by 0.2 to 0.9 eV. 126 reactions' tops moved by 0.15 eV (13% of their mean distance from the gas's level): 12 were lower by 0.2 to 1.3 eV, and 14 higher by 0.2 to 1.0. So the fastest rate at 250 °C moved over a hundredfold on 17 of 75 faces. Both searches share their potentials and their rules for sites, and can miss the same path.", "Outside the rates, energies are electronic ones, extrapolated to no smearing, with no zero-point, thermal or entropy terms and no spin–orbit coupling. They hold for this slab and coverage, and the slab's size wasn't varied for this case.", "These are calculated steps on ideal slabs, and no forecast of whether or where a film grows, even where the methods agree. A rule that we built on such steps called 22 of 50 published cases of selective deposition rightly (44%), where always saying “no selectivity” gets 25.", "The SiO₂ slab isn't in its lowest form. The values here count from the slab as it was prepared, unless they say otherwise."], "doubts": ["This is one patch of 1.5 nm² of one glass, whose sites differ from each other and from other patches'. It has strained small rings, and hollows about 5 Å deep."], "on_the_full_layer": {"the_layer_alone": {"room_above_the_roomiest_site_Å": 6.0, "gap_eV": {"r²SCAN+rVV10": 4.65, "HSE06-D3(BJ)": 5.95}, "band_edges_from_the_vacuum_eV": {"r²SCAN+rVV10": {"highest_filled": -6.53, "lowest_empty": -1.88}, "HSE06-D3(BJ)": {"highest_filled": -7.39, "lowest_empty": -1.44}}, "dipole_e_Å": -0.08}, "binding": {"value": {"quantity": "adsorption energy of the whole precursor, which is negative where it binds", "eV": {"r²SCAN+rVV10": -0.71, "HSE06-D3(BJ)": -0.73, "optB88-vdW": -0.9, "rev-vdW-DF2": -0.64, "ωB97M-V": -0.75}, "agreement": "The slab's 5 methods with dispersion agree on the sign, and span 0.26 eV, or 37% of r²SCAN+rVV10's value."}, "held_by": "hydrogen bonding of its O to the face's H", "shortest_distances_Å": {"its O to the face's H": 2.24}, "height_of_its_Ru_above_the_undisturbed_layer's_highest_heavy_atom_Å": 0.9, "bader_charge_of_the_bound_molecule_e": 0.01}, "reactions": [{"sort": "addition of the face's O–H to its tmm ligand and its Ru", "equation": "O–H* + Ru(tmm)(CO)₃ → O–Ru(CO)₃(tmm·H)*"}, {"sort": "loss of its CO to the gas", "equation": "Ru(tmm)(CO)₃ → Ru(tmm)(CO)₂* + CO"}, {"sort": "an attack at a lone pair of the inhibitor's N", "equation": "[C₅H₉N₂]* + Ru(tmm)(CO)₃ → [C₅H₉N₂]Ru(tmm)(CO)₂* + CO", "outcome": "Its products didn't keep their bonds as DFT relaxed them."}], "rates": {"celsius": [150, 250, 350], "gas_pressure_Pa": 10, "log10_collisions_with_a_site_per_second": [4.2, 4.2, 4.1], "the_whole_molecule": {"vibrations": "estimated", "entropy_of_adsorption_J_per_mol_K_at_250_C_and_1_bar": -184, "desorption": {"log10_prefactor_per_second_at_250_C": 17.6, "arrhenius_activation_energy_eV_at_250_C": {"r²SCAN+rVV10": 0.6, "rev-vdW-DF2": 0.52, "optB88-vdW": 0.79, "HSE06-D3(BJ)": 0.62, "ωB97M-V": 0.63}, "log10_rate_constant_per_second": {"r²SCAN+rVV10": [10.4, 11.8, 12.7], "rev-vdW-DF2": [11.3, 12.5, "at once"], "optB88-vdW": [8.2, 10.0, 11.2], "HSE06-D3(BJ)": [10.2, 11.6, 12.5], "ωB97M-V": [10.0, 11.4, 12.4], "spread": [3.1, 2.5, null]}}, "log10_share_of_sites_taken_if_it_did_not_react": {"r²SCAN+rVV10": [-6.2, -7.6, -8.6], "rev-vdW-DF2": [-7.1, -8.3, -9.2], "optB88-vdW": [-4.0, -5.8, -7.1], "HSE06-D3(BJ)": [-5.9, -7.4, -8.4], "ωB97M-V": [-5.8, -7.3, -8.3], "spread": [3.1, 2.5, 2.1]}}, "reactions": [{"equation": "O–H* + Ru(tmm)(CO)₃ → O–Ru(CO)₃(tmm·H)*"}, {"equation": "Ru(tmm)(CO)₃ → Ru(tmm)(CO)₂* + CO"}]}}, "run_times": ["annealing of the layer with the learned potential PET-MAD and D3(BJ) (116 atoms): 482 s on 16 vCPUs (Intel Xeon).", "search for the precursor's poses on the layer with the learned potential PET-MAD and D3(BJ) (133 atoms): 983 s on 16 vCPUs (AMD EPYC).", "search for the precursor's reaction in the layer with the learned potential PET-MAD and D3(BJ), 3 runs (133 atoms): 2,487 to 3,321 s each on 16 vCPUs (AMD EPYC).", "r²SCAN+rVV10 relaxation of a molecule in the DFT code, with the learned potential PET-MAD choosing the steps, 2 runs (2 to 17 atoms): 14 to 42 s each on 8 vCPUs (AMD EPYC).", "r²SCAN+rVV10 single point of a molecule in the DFT code, with a search for lower electronic states, 2 runs (2 to 17 atoms): 18 to 45 s each on 8 vCPUs (AMD EPYC).", "r²SCAN+rVV10 relaxation, with the learned potential PET-MAD choosing the steps, 11 runs (116 to 133 atoms): 20 to 503 s each on 16 vCPUs (AMD EPYC, Intel Xeon).", "anneals by molecular dynamics, and relaxations with a learned potential, and not DFT, 5 runs (133 atoms): 49 to 192 s each on one shared H100.", "r²SCAN+rVV10 single point, with a search for lower electronic states, 10 runs (116 to 133 atoms): 53 to 230 s each on 16 vCPUs (AMD EPYC, Intel Xeon).", "r²SCAN+rVV10 search for a saddle in the DFT code, with the learned potential PET-MAD choosing the steps, 4 runs (133 atoms): 227 to 488 s each on 16 vCPUs (AMD EPYC, Intel Xeon).", "rev-vdW-DF2 single point, with a search for lower electronic states (116 atoms): 62 s on 16 vCPUs (Intel Xeon).", "optB88-vdW single point, with a search for lower electronic states (116 atoms): 41 s on 16 vCPUs (AMD EPYC).", "HSE06-D3(BJ) single point, with a search for lower electronic states (116 atoms): 191 s on 16 vCPUs (AMD EPYC).", "ωB97M-V single point, with a search for lower electronic states (116 atoms): 663 s on 16 vCPUs (Intel Xeon).", "rev-vdW-DF2 single point of a molecule in the DFT code, with a search for lower electronic states, 2 runs (2 to 17 atoms): 12 to 36 s each on 8 vCPUs (AMD EPYC).", "optB88-vdW single point of a molecule in the DFT code, with a search for lower electronic states, 2 runs (2 to 17 atoms): 10 to 38 s each on 8 vCPUs (AMD EPYC).", "HSE06-D3(BJ) single point of a molecule in the DFT code, with a search for lower electronic states (17 atoms): 16 s on one H200.", "ωB97M-V single point of a molecule in the DFT code, with a search for lower electronic states (17 atoms): 24 s on one H200.", "HSE06-D3(BJ) single point of a molecule in the DFT code, with a search for lower electronic states (2 atoms): 11 s on 8 vCPUs (AMD EPYC).", "ωB97M-V single point of a molecule in the DFT code, with a search for lower electronic states (2 atoms): 28 s on 8 vCPUs (AMD EPYC).", "rev-vdW-DF2 single points on 9 structures in the DFT code, with a search for lower electronic states (133 atoms): 616 s on 16 vCPUs (Intel Xeon).", "optB88-vdW single points on 9 structures in the DFT code, with a search for lower electronic states (133 atoms): 768 s on 16 vCPUs (Intel Xeon).", "HSE06-D3(BJ) single points on 9 structures in the DFT code, with a search for lower electronic states (133 atoms): 1,621 s on 16 vCPUs (AMD EPYC).", "ωB97M-V single points on 9 structures in the DFT code, with a search for lower electronic states (133 atoms): 10,121 s on 16 vCPUs (Intel Xeon).", "r²SCAN+rVV10 force constants by finite differences in the DFT code, 3 runs (116 to 133 atoms): 227 to 2,108 s each on 16 vCPUs (Intel Xeon).", "r²SCAN+rVV10 force constants by finite differences in the DFT code (17 atoms): 810 s on 8 vCPUs (AMD EPYC)."]}